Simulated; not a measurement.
{"formula": "FeV3(PO4)6", "space_group": "R3", "property": "electronic permittivity and Born charges", "method": {"name": "HSE06 perturbation theory, with the ions held, on the structure from r²SCAN+U (U = 2.5 eV on Fe and 1 eV on V), in its magnetic order", "program": "dft", "known_error": "In our tests of HSE06 on 15 magnetic insulators, beside four in which it gave no value or didn't finish, the electronic permittivity was typically 6% from the measured one, and no crystal's mean error was much over 10%, except in two compounds of Eu, whose values were 20 and 51% too high."}, "notes": ["The indices and the reflectance, at normal incidence, hold well below the gap and above the vibrations, and the polarisability is by Clausius and Mossotti's relation. A single permittivity is a mean over directions, and the single index and the reflectance follow from the mean electronic permittivity. The principal indices are listed lowest first, and the birefringence is their spread.", "Tensors have x along a and y in the plane of a and b, and a Born tensor is that of the atom at its site's listed position, with a row for each direction of the field. An element's sites are numbered in the structure's order.", "The structure's stability wasn't tested in HSE06.", "The remaining notes are on the crystal's structure and ground state.", "In our tests on oxides, the gap in r²SCAN with a U missed measured ones by 0.5 eV on average, and was about as often too wide as too narrow.", "r²SCAN+U can choose the wrong magnetic order, or give one to a crystal that really has none."], "caution": "The crystal's structure or ground state is in some doubt; see the notes after the results.", "structure": {"cell": {"a": 8.319, "c": 21.495}, "sites": [["Fe", "3a", 0, 0, 0.0007], ["V", "3a", 0, 0, 0.2222], ["V", "3a", 0, 0, 0.4995], ["V", "3a", 0, 0, 0.7186], ["P", "9b", 0.0499, 0.3868, 0.7762], ["P", "9b", 0.0594, 0.6726, 0.2771], ["O", "9b", -0.0186, 0.8115, 0.5503], ["O", "9b", 0.0638, 0.209, 0.7649], ["O", "9b", 0.07, 0.2199, 0.0554], ["O", "9b", 0.0043, 0.8246, 0.2707], ["O", "9b", 0.1419, 0.4927, 0.1194], ["O", "9b", 0.1828, 0.7419, 0.6169], ["O", "9b", 0.1561, 0.4745, 0.8365], ["O", "9b", 0.1937, 0.7334, 0.3327]], "relaxed_in": "r²SCAN+U (U = 2.5 eV on Fe and 1 eV on V)", "starting_structure": "a calculated one from the Materials Project"}, "values": {"electronic_permittivity": 4.35, "refractive_index": 2.08, "principal_refractive_indices": [2.04, 2.107, 2.107], "birefringence": 0.067, "reflectance_below_the_gap": 0.124, "electronic_polarisability_Å3_per_formula_unit": 54.1, "electronic_permittivity_tensor": [[4.44, 0, 0], [0, 4.44, 0], [0, 0, 4.16]], "born_charges_e": [{"site": "Fe", "mean": 4.59, "tensor": [[4.69, -0.54, 0], [0.54, 4.69, 0], [0, 0, 4.41]]}, {"site": "V1", "mean": 7.72, "tensor": [[8.07, -0.69, 0], [0.69, 8.07, 0], [0, 0, 7.01]]}, {"site": "V2", "mean": 7.58, "tensor": [[7.73, -0.27, 0], [0.27, 7.73, 0], [0, 0, 7.29]]}, {"site": "V3", "mean": 7.58, "tensor": [[7.29, -0.99, 0], [0.99, 7.29, 0], [0, 0, 8.16]]}, {"site": "P1", "mean": 5.43, "tensor": [[5.87, 0.79, -0.13], [-0.59, 5.75, 1.62], [-1.99, 1.3, 4.67]]}, {"site": "P2", "mean": 5.32, "tensor": [[6.21, -0.19, -0.05], [-1.66, 4.36, -0.45], [1.04, -1.39, 5.38]]}, {"site": "O1", "mean": -2.48, "tensor": [[-1.31, 0.62, -0.75], [1.09, -3.14, 2.07], [-0.9, 1.37, -2.99]]}, {"site": "O2", "mean": -2.77, "tensor": [[-1.69, 1.43, 0.69], [1.31, -4.51, -1.73], [1.06, -2.38, -2.12]]}, {"site": "O3", "mean": -2.06, "tensor": [[-1.74, 0.31, 0.31], [0.55, -2.15, -0.83], [0.31, -0.89, -2.3]]}, {"site": "O4", "mean": -2.73, "tensor": [[-2.95, 2.41, -1.26], [1.85, -3.34, 1.27], [-1.17, 1.63, -1.91]]}, {"site": "O5", "mean": -2.67, "tensor": [[-1.87, -1.6, -0.82], [-1.41, -4.27, -1.35], [-1.11, -1.91, -1.87]]}, {"site": "O6", "mean": -2.14, "tensor": [[-3.26, 0.18, -0.78], [0.48, -1.49, 0.12], [-1.16, -0.09, -1.67]]}, {"site": "O7", "mean": -2.57, "tensor": [[-1.85, -1.24, -1.32], [-1.05, -3.01, -2.28], [-0.68, -1.61, -2.84]]}, {"site": "O8", "mean": -2.48, "tensor": [[-3.08, 0.13, -1.87], [0.59, -1.06, 0.51], [-2.07, 0.14, -3.3]]}]}, "ground_state": {"method": "r²SCAN+U", "program": "dft", "energy_above_hull_meV_per_atom": 38, "magnetic_order": "ferromagnetic", "kind_of_order_is_decided_in_this_method": false}, "notes_on_the_results": {"notes": ["The remaining notes are on the crystal's structure and ground state.", "The magnetic order is undecided, since the lowest states are too close to rank with confidence. The spins lie 8.3 Å or more apart and hardly couple, so they would be paramagnetic at all but the lowest temperatures.", "The gap depends on the order: in r²SCAN+U and on the same k-points, another state, with opposed spins and no net moment, has a gap that is 0.06 eV wider."]}, "run_times": {"this_property": ["HSE06 single point (34 atoms, 16 k-points, spin-polarised): 89 s on 16 vCPUs (Intel Xeon).", "HSE06 DFPT permittivity and Born charges with their ground state (34 atoms, 16 k-points, further k-points of its own for the field's response, spin-polarised): 12 min on 32 vCPUs (Intel Xeon).", "Together these used 7.0 vCPU-hours."]}}